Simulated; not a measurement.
{"formula": "CrNi3", "space_group": "I4/mmm", "property": "electric field gradients and quadrupole couplings", "method": {"name": "r²SCAN", "program": "our DFT code", "known_error": "In our tests on 74 crystals, none a known magnet or with a U, 83 quadrupole couplings lay typically 10% from the measured ones, but small ones can be far off, and in four salts with nearly degenerate d orbitals Fe's Mössbauer splittings were mostly 1.6 to 3 times too large."}, "notes": ["The gradients are for atoms at rest. Vzz is the tensor's principal value of largest size. A coupling is the size of eQVzz/h, for the isotope's tabulated quadrupole moment Q (Stone, IAEA, INDC(NDS)-0833, 2021). A site's number counts its element's sites in the structure's order.", "The remaining notes are on the crystal's structure and ground state.", "r²SCAN puts the magnetic metals Cr, Fe and Co too low in energy beside many of their compounds, so one that has been made can seem unstable, most of all where that element is among its competing phases.", "r²SCAN can give a metal moments that are too large, or that the real one lacks, and can choose the wrong order."], "caution": "Some of these results are doubtful; see the notes after them.", "values": {"sites": {"Cr": {"Vzz_1e21_V_per_m2": 1.63, "asymmetry": 0.0, "Vzz_axis": "along c", "isotope": "53Cr", "quadrupole_coupling_size_MHz": 5.92, "highest_NQR_line_MHz": 2.96}, "Ni1": {"Vzz_1e21_V_per_m2": -4.44, "asymmetry": 0.0, "isotope": "61Ni", "quadrupole_coupling_size_MHz": 17.4, "highest_NQR_line_MHz": 8.7}, "Ni2": {"Vzz_1e21_V_per_m2": 0.23, "asymmetry": 0.87, "isotope": "61Ni", "quadrupole_coupling_size_MHz": 0.905, "highest_NQR_line_MHz": 0.506}}}, "structure": {"cell": {"a": 3.495, "c": 7.153}, "sites": [["Cr", "2a", 0, 0, 0], ["Ni", "2b", 0, 0, 0.5], ["Ni", "4d", 0, 0.5, 0.25]], "relaxed_in": "r²SCAN", "starting_structure": "a calculated one from the Alexandria database"}, "ground_state": {"method": "r²SCAN", "program": "our DFT code", "energy_above_hull_meV_per_atom": 20, "magnetic_order": "ferrimagnetic"}, "notes_on_the_results": {"notes": ["By Löwdin's projections, Cr's d orbitals hold 5.15 electrons, and dxy + dx²−y² − (dxz + dyz)/2 − dz² is +0.08, with z along the axis of Vzz. These counts move charge from anions to cations, so they compare only between sites with like neighbours, and to about 0.03 electron. A positive imbalance makes Vzz more positive, but uneven p orbitals, which aren't counted, often outweigh it.", "The gradient at Ni1 and Ni2 is less sure than the known error says. In our repeats of gradients over 0.3 × 10²¹ V/m² that passed our other checks, our DFT code's and VASP's sizes differed by over a quarter at 17 of 48 sites of Ni and 12 of 44 of Ir, against 4% of all others.", "At Ni1 and Ni2, a coarser mesh of k-points may change the gradient by up to a quarter, or by 0.04 × 10²¹ V/m² where it is small.", "The gradients are those of the magnetic state, whose order, uneven filling of the orbitals or slight distortion can give a site a gradient or an asymmetry that the structure's symmetry forbids. Where it makes a site's atoms differ, the largest is given. Vzz runs from +0.68 to +1.63 at Cr and from −4.44 to −2.93 at Ni1. An NQR line leaves out the hyperfine field of that order, which would split it.", "Where the asymmetry is near 1, Vzz's sign and axis say little."]}, "run_times": {"this_property": ["Our DFT code, r²SCAN single point with electric field gradients, 2 runs (8 atoms, spin-polarised): 43 s (2,028 k-points) and 87 s (4,536 k-points) on 16 vCPUs (AMD EPYC).", "Our DFT code, r²SCAN single point (8 atoms, 980 k-points, spin-polarised): 95 s on 4 vCPUs (AMD EPYC).", "Together these used 41 vCPU-minutes."]}}